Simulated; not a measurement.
{"formula": "Ca2FeMoO6", "space_group": "P2_1/c", "property": "surface energy and band edges", "of": {"face": "(0 1 0)", "termination": "O, with O at 0.54 Å beneath it as cut"}, "method": {"name": "r²SCAN+U (U = 2.5 eV on Fe and 2.7 eV on Mo) on a slab", "program": "dft"}, "notes": ["Those differ slightly, which adds to the error of any difference between the runs, and can by itself fail a check.", "The cut isn't flat, but goes round some atoms.", "The cut breaks 19.3 Ca–O (2.37 to 2.72 Å) and 9.7 Fe–O (2.14 Å) bonds per nm², for the two new faces together.", "In the slab, the orbitals that have a U started from the crystal's own filling. The free atoms were slightly shaken. The outer ions' other fillings weren't searched, and one may lie lower.", "The slab is bare and stoichiometric. A learned potential (PET-OMat) chose its cut and starting positions, from which r²SCAN+U relaxed it.", "The remaining notes are on the crystal's structure and ground state.", "A real form can lie above another if it is made at high pressure or temperature. DFT can also misrank two forms, as r²SCAN puts rutile above anatase, and hcp Co above bcc.", "In our tests on oxides, the gap in r²SCAN with a U missed measured ones by 0.5 eV on average, and was about as often too wide as too narrow.", "r²SCAN+U can choose the wrong magnetic order, or give one to a crystal that really has none."], "caution": "Some of these results are doubtful; see the notes after them.", "structure": {"cell": {"a": 5.423, "b": 5.644, "c": 9.304, "beta": 124.87}, "sites": [["Ca", "4e", 0.2318, 0.0603, 0.7473], ["Fe", "2a", 0, 0, 0], ["Mo", "2d", 0.5, 0, 0.5], ["O", "4e", 0.1668, 0.1869, 0.453], ["O", "4e", 0.2652, 0.7174, 0.4483], ["O", "4e", 0.3543, 0.0297, 0.2571]], "relaxed_in": "r²SCAN+U (U = 2.5 eV on Fe and 2.7 eV on Mo)", "starting_structure": "a measured one from the Crystallography Open Database", "slab": {"atoms": 80, "thickness_A": 11.3, "surface_cell": {"a": 9.3, "b": 9.42, "gamma": 70.8}}}, "values": {"surface_energy_J_per_m2": null, "ionisation_energy_eV": null, "electron_affinity_eV": null}, "ground_state": {"method": "r²SCAN+U", "program": "dft", "energy_above_hull_meV_per_atom": 15, "magnetic_order": "antiferromagnetic"}, "notes_on_the_results": {"notes": ["The slab, or the cell that it's set against, may not have kept the crystal's state of spins and orbitals. So its figures are unreliable, and none is given as a value.", "The remaining notes are on the crystal's structure and ground state.", "Another structure of this formula, one from the Materials Project in space group P2_1/c too, with much the same sites but 2% smaller in volume, lies 11 meV per atom below the crystal."], "on_the_method": {"known_error": "None applies, since it gives no value."}}, "run_times": {"this_property": ["The learned potential PET-OMat, first guess at the structure, which DFT may not use (40 atoms): 9 s on 4 vCPUs (AMD EPYC).", "The learned potential PET-OMat, screening and relaxations of candidate slabs, 4 runs: from 90 s (at most 96 atoms, 1 face) to 11 min (at most 200 atoms, 9 faces) on 16 vCPUs, summing to 17 min.", "r²SCAN+U relaxation in a fixed cell, 6 runs (spin-polarised): from 4.7 min (40 atoms, 75 k-points, 7 steps) to 13 min (120 atoms, 12 k-points, cell with vacuum, 6 steps) on 16 vCPUs, summing to 54 min.", "r²SCAN+U single point, 9 runs (spin-polarised): from 28 s (40 atoms, 70 k-points) to 10 min (120 atoms, 15 k-points, cell with vacuum) on 16 vCPUs, summing to 32 min.", "r²SCAN+U relaxation in a fixed cell, with its SCF unconverged (80 atoms, 12 k-points, spin-polarised, cell with vacuum): 38 min on 16 vCPUs (AMD EPYC).", "r²SCAN+U relaxation in a fixed cell (80 atoms, 12 k-points, spin-polarised, cell with vacuum, 8 steps): 2.1 h on 32 vCPUs (AMD EPYC).", "r²SCAN+U single point with band energies, 3 runs (spin-polarised): from 16 s (40 atoms, 18 k-points, bands at 1 k-point) to 15 min (120 atoms, 15 k-points, bands at 22 k-points, cell with vacuum) on 16 vCPUs (AMD EPYC), summing to 16 min.", "HSE06 single point with band energies (40 atoms, 18 k-points, bands at 4 k-points, spin-polarised): 2.0 min on 32 vCPUs (AMD EPYC).", "PBEsol+U single point (40 atoms, 9 k-points, spin-polarised): 18 s on 4 vCPUs (Intel Xeon 6975P-C).", "PBEsol+U single point (40 atoms, 9 k-points, spin-polarised): 11 s on 16 vCPUs (Intel Xeon).", "PBEsol+U search for the lowest filling of the orbitals (40 atoms, 9 k-points, spin-polarised, light settings): 90 s on 4 vCPUs (AMD EPYC 9R45).", "HSE06 single point with band energies (40 atoms, 18 k-points, bands at 4 k-points, spin-polarised): 10 min on 32 vCPUs (AMD EPYC).", "HSE06 single point, with its SCF unconverged (80 atoms, 6 k-points, spin-polarised, cell with vacuum): 10 min on 32 vCPUs (AMD EPYC).", "HSE06 single point (80 atoms, 6 k-points, spin-polarised, cell with vacuum): 4.9 h on 32 vCPUs (AMD EPYC).", "Together these used 279 vCPU-hours.", "These runs were for 3 cuts of its faces together."]}}